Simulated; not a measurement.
{"formula": "Ca3SbP", "space_group": "Pmma", "property": "Mössbauer parameters", "of": {"nucleus": "121Sb"}, "method": {"name": "r²SCAN+rVV10", "program": "dft", "known_error": "In our tests its isomer shifts missed 16 measured ones by 0.5 mm/s on average, and its quadrupole couplings missed 83 measured ones of various elements, three of them Sb's, by 10% in the median."}, "notes": ["The parameters are for atoms at rest. Velocities are for the γ ray of 37.13 keV. The coupling is eQVzz, for the ground level's tabulated quadrupole moment Q of −543 mb (Stone, IAEA, INDC(NDS)-0833, 2021).", "The isomer shift is against InSb, from the density at the nucleus by a straight line that is fitted to the measured shifts of 16 sites. In our tests that line put InSb itself at +0.47 mm/s, and not at zero. How well it ranks similar crystals hasn't been tested.", "Spin–orbit coupling is left out, which can move the gradients at and beside Sb. In our tests it moved some heavy elements' by next to nothing, and Bi's in Bi₂Se₃ by over half.", "Where the asymmetry is near 1, the signs and Vzz's axis say little."], "caution": "The crystal's structure or ground state is in some doubt; see the notes after the results.", "structure": {"cell": {"a": 6.565, "b": 5.324, "c": 8.377}, "sites": [["Ca", "2a", 0, 0, 0], ["Ca", "2e", 0.25, 0, 0.3771], ["Ca", "2f", 0.25, 0.5, 0.7659], ["Sb", "2f", 0.25, 0.5, 0.162], ["P", "2e", 0.25, 0, 0.7061]], "relaxed_in": "r²SCAN+rVV10", "starting_structure": "a calculated one from the Alexandria database"}, "values": {"sites": {"Sb": {"isomer_shift_mm_per_s": 1.52, "quadrupole_coupling_mm_per_s": -3.97, "Vzz_1e21_V_per_m2": 9.05, "asymmetry": 0.92, "Vzz_axis": "along b"}}}, "ground_state": {"method": "r²SCAN+rVV10", "program": "dft", "energy_above_hull_meV_per_atom": 57, "magnetic_order": "none"}, "notes_on_the_results": {"notes": ["By Löwdin's projections, Sb's valence shell holds 1.58 s and 4.26 p electrons, of which the p orbital along the axis of Vzz holds 1.36 electrons, and the two across it 1.45 each on average. These counts move charge from anions to cations, so they compare only between sites with like neighbours, and to about 0.03 electron. In our tests an imbalance of under 0.2 electron followed the gradient poorly. In a few test crystals an s electron was worth about −19 mm/s of shift, and a p electron +1.", "The remaining notes are on the crystal's structure and ground state.", "The crystal lies 57 meV per atom above another structure of this formula, one from Alexandria in space group Pnma.", "The ground state's bands, in r²SCAN+rVV10, touch or overlap only slightly, and that functional can close a real gap."]}, "run_times": {"this_property": ["r²SCAN+rVV10 single point with electric field gradients, 2 runs (10 atoms): 18 s (630 k-points) and 29 s (1,386 k-points) on 16 vCPUs (Intel Xeon).", "r²SCAN+rVV10 single point (10 atoms, 320 k-points): 23 s on 16 vCPUs (Intel Xeon).", "Together these used 19 vCPU-minutes."]}}